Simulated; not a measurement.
{"formula": "Sr3USc2As6", "space_group": "C2/m", "property": "Bader charges", "method": {"name": "r²SCAN+rVV10, with Bader's analysis of the density", "program": "our DFT code", "known_error": "In our tests on over 100 crystals, our DFT code's and VASP's mean charges of an element differed by 0.01 e in the median, and by about 0.3 e at most, in perchlorates, where our DFT code's match a calculation with all the electrons."}, "notes": ["A Bader charge is not an oxidation state: in a salt it's usually smaller, and in an alloy it also counts how the atoms share the space.", "Our own script averages the atoms' charges, and gives any maximum of the density on a bond between two like atoms of a non-metal or metalloid to those atoms.", "The values leave out spin–orbit coupling.", "The remaining notes are on the crystal's structure and ground state.", "With spin–orbit coupling a gap in r²SCAN+rVV10 is usually too narrow, so it needn't be nearer the real one than the gap without."], "caution": "The crystal's structure or ground state is in some doubt; see the notes after the results.", "structure": {"cell": {"a": 7.103, "b": 12.297, "c": 7.407, "beta": 108.59}, "sites": [["Sr", "2a", 0, 0, 0], ["Sr", "4g", 0, 0.3314, 0], ["U", "2d", 0, 0.5, 0.5], ["Sc", "4h", 0, 0.1663, 0.5], ["As", "4i", 0.2417, 0, 0.7105], ["As", "8j", 0.2345, 0.3355, 0.7107]], "relaxed_in": "r²SCAN+rVV10", "starting_structure": "a calculated one from the Alexandria database"}, "values": {"mean_charges_e": {"Sr": 1.4, "U": 1.73, "Sc": 1.7, "As": -1.56}, "mean_basin_volumes_Å3": {"Sr": 19.3, "U": 20.1, "Sc": 11.7, "As": 34.2}}, "ground_state": {"method": "r²SCAN+rVV10", "program": "our DFT code", "energy_above_hull_meV_per_atom": 53, "magnetic_order": "none"}, "notes_on_the_results": {"notes": ["The remaining notes are on the crystal's structure and ground state.", "At its size, the gap in r²SCAN+rVV10 is typically 20 to 40% too narrow, by our tests, and can be under half the real one."]}, "run_times": {"this_property": ["Our DFT code, r²SCAN+rVV10 single point with Bader charges (12 atoms, 135 k-points): 27 s on 16 vCPUs (Intel Xeon)."]}}